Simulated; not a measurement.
{"formula": "Ba2CaAu4Sn3", "space_group": "P-4m2", "property": "Mössbauer parameters", "of": {"nucleus": "119Sn"}, "method": {"name": "r²SCAN", "program": "dft", "known_error": "In our tests its isomer shifts missed 27 measured ones by 0.12 mm/s on average, and its splittings were typically a quarter off, and too large for tin(II)."}, "notes": ["The parameters are for atoms at rest. Velocities are for the γ ray of 23.87 keV. The splitting has the sign of eQVzz, for the excited level's tabulated quadrupole moment Q of −132 mb (Stone, IAEA, INDC(NDS)-0833, 2021). A site's number counts its element's sites in the structure's order.", "The isomer shift is against CaSnO₃ or SnO₂, from the density at the nucleus by a straight line that is fitted to the measured shifts of 27 sites. How well it ranks similar crystals hasn't been tested.", "Spin–orbit coupling is left out, which can move the gradients at and beside Au and Sn. In our tests it moved some heavy elements' by next to nothing, and Bi's in Bi₂Se₃ by over half."], "values": {"sites": {"Sn1": {"isomer_shift_mm_per_s": 1.88, "quadrupole_splitting_mm_per_s": -0.66, "Vzz_1e21_V_per_m2": 7.96, "asymmetry": 0, "Vzz_axis": "along c"}, "Sn2": {"isomer_shift_mm_per_s": 1.94, "quadrupole_splitting_mm_per_s": 0.27, "Vzz_1e21_V_per_m2": -3.25, "asymmetry": 0.22, "Vzz_axis": "at right angles to c"}}, "mean_isomer_shift_mm_per_s": 1.92}, "structure": {"cell": {"a": 4.864, "c": 11.468}, "sites": [["Ba", "2g", 0, 0.5, 0.2711], ["Ca", "1a", 0, 0, 0], ["Au", "1c", 0.5, 0.5, 0.5], ["Au", "1d", 0, 0, 0.5], ["Au", "2g", 0, 0.5, 0.8595], ["Sn", "1b", 0.5, 0.5, 0], ["Sn", "2g", 0, 0.5, 0.6218]], "relaxed_in": "r²SCAN", "starting_structure": "a calculated one from the Alexandria database"}, "ground_state": {"method": "r²SCAN", "program": "dft", "energy_above_hull_meV_per_atom": 53, "magnetic_order": "none"}, "notes_on_the_results": {"notes": ["By Löwdin's projections, Sn1's valence shell holds 1.51 s and 3.24 p electrons, of which the p orbital along the axis of Vzz holds 0.99 electrons, and the two across it 1.12 each on average; Sn2's valence shell holds 1.50 s and 3.02 p electrons, of which the p orbital along the axis of Vzz holds 1.04 electrons, and the two across it 0.99 each on average. These counts move charge from anions to cations, so they compare only between sites with like neighbours, and to about 0.03 electron. In our tests an imbalance of under 0.2 electron followed the gradient poorly. In a few test crystals an s electron was worth about +3.6 mm/s of shift, and a p electron −0.4."]}, "run_times": {"this_property": ["r²SCAN single point with electric field gradients, 2 runs (10 atoms): 20 s (726 k-points) and 25 s (1,440 k-points) on 16 vCPUs (AMD EPYC).", "r²SCAN single point (10 atoms, 294 k-points): 43 s on 4 vCPUs (AMD EPYC).", "Together these used 15 vCPU-minutes."]}}